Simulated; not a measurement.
{"formula": "K3Cd16", "space_group": "P4/nnc", "property": "Bader charges", "method": {"name": "r²SCAN, with Bader's analysis of the density", "program": "our DFT code", "known_error": "In our tests on over 100 crystals, our DFT code's and VASP's mean charges of an element differed by 0.01 e in the median, and by about 0.3 e at most, in perchlorates, where our DFT code's match a calculation with all the electrons."}, "notes": ["A Bader charge is not an oxidation state: in a salt it's usually smaller, and in an alloy it also counts how the atoms share the space.", "Our own script averages the atoms' charges, and gives any maximum of the density on a bond between two like atoms of a non-metal or metalloid to those atoms.", "Electrons between the atoms, as in an electride, count as an atom's unless the density has a maximum there."], "values": {"mean_charges_e": {"K": 0.74, "Cd": -0.14}, "mean_basin_volumes_Å3": {"K": 23.0, "Cd": 26.0}}, "structure": {"origin_choice": 2, "cell": {"a": 9.17, "c": 11.55}, "sites": [["K", "2a", 0.25, 0.25, 0.25], ["K", "4e", 0.25, 0.25, 0.5837], ["Cd", "16k", 0.094, 0.6108, 0.5625], ["Cd", "16k", 0.0991, 0.6059, 0.3124]], "relaxed_in": "r²SCAN", "starting_structure": "a calculated one from the Materials Project"}, "ground_state": {"method": "r²SCAN", "program": "our DFT code", "energy_above_hull_meV_per_atom": 0, "magnetic_order": "none"}, "run_times": {"this_property": ["Our DFT code, r²SCAN single point with Bader charges (38 atoms, 96 k-points): 76 s on 16 vCPUs (Intel Xeon)."]}}